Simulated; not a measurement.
{"material": "amorphous Ge₄₀Ga₁₁Se₄₉", "family": "infrared chalcogenide glasses", "design": {"base": "Se", "second": "Ga", "second_percent": 11, "third": "Ge", "third_percent": 40, "fourth": null, "fourth_percent": 0}, "nominal_atomic_percent": {"Ga": 11.0, "Ge": 40.0, "Se": 49.0}, "method": "One cell of this glass, which learned potentials quenched from the melt and DFT then relaxed. One cell's values scatter about the glass's. The melts were cooled under a load, which was chosen to bring six trial glasses near their measured densities. So fast a quench leaves more disorder than a real glass has, and the composition may really crystallise or unmix. VASP then calculated the cells in r²SCAN+rVV10 at one k-point, without spin. A cell counts as relaxed if no force is over 0.15 eV/Å. A learned potential proposes how the ions follow a strain or a field, and directions in which it slides are pinned. That can leave one cell's modulus a fifth too high. The moduli are Voigt's averages, an upper bound. Neighbours are counted within 0.4 Å of the sum of their covalent radii but not across four-membered rings, and their means are over the atoms. The mean bond length averages each kind of bond's median. The formation energy is from the elements' crystals and molecules, whose runs had their own cutoff and k-meshes, with no correction. The electrons' responses are plain r²SCAN's. The spectrum is of independent electrons on a finer mesh, with the empty bands raised by HSE06's shift. Tauc's line is fitted where α is 100,000 to 400,000 per cm. The index is at 1550 nm, from that spectrum alone. The index leaves out the defects' absorption, below the Tauc gap or under 0.25 eV in r²SCAN. A nearly gapless cell's index can be a fifth from the others'.", "check_against_measurements": {"summary": "Against measurements on chalcogenide films and glasses, this method's mean error, and its root-mean-square error in a change, were: density 3% low and 4% (32 cases, and 1 with no value); Young's modulus 14% low and 20% (32 cases); index 7% high and 11% (18 cases); dielectric constant κ 4% high and 24% (8 cases, and 2 with no value); Tauc gap 22% low and 29% (27 cases). Over amorphous materials of all sorts, they were 1% high and 2% for 50 bond lengths, and 1% high and 13% for 53 coordination numbers. Between like materials the Tauc gap did no better than predicting no change. There were too few cases to judge dielectric constant κ. No formation energy or thermal conductivity was compared.", "properties": {"density": {"bar": "met", "least_change_taken_as_resolved": "10%"}, "Young's modulus": {"bar": "missed, with an error in a change of 20%, against a bar of 13% and 44% for predicting no change", "least_change_taken_as_resolved": "22%"}, "refractive index": {"bar": "missed, with an error in a change of 11%, against a bar of 3.5% and 22% for predicting no change", "least_change_taken_as_resolved": "13%"}, "mean bond length": {"bar": "missed, with an error in a change of 2.7% among films, against a bar of 2% and 22% for predicting no change", "least_change_taken_as_resolved": "4%"}, "mean coordination number": {"bar": "missed, with an error in a change of 13% (15% among films), against a bar of 10% and 69% for predicting no change", "least_change_taken_as_resolved": "17%"}}, "failed": {"Tauc gap, between like materials": "an error in a change of 29%, against a bar of 9% and 24% for predicting no change"}}, "atoms_in_the_cell": {"Ga": 12, "Ge": 41, "Se": 50}, "density_g_per_cm3": 4.817, "youngs_modulus_gpa": 36.897, "mean_coordination": 3.126, "mean_bond_length_angstrom": 2.488, "formation_energy_ev_per_atom": -0.217, "bulk_modulus_gpa": 25.304, "shear_modulus_gpa": 14.677, "failures": [], "structure_from_the_learned_potential": {"cubic_cell_side_angstrom": 13.825, "positions_angstrom": {"Ga": [[0.565, 6.604, 12.501], [6.398, 12.455, 0.55], [9.554, 1.62, 9.893], [13.113, 0.214, 9.099], [12.507, 2.394, 6.497], [12.348, 0.737, 1.164], [8.473, 2.007, 0.654], [13.777, 5.606, 5.456], [3.933, 9.487, 2.842], [7.664, 7.615, 12.633], [8.643, 9.829, 2.015], [8.652, 2.76, 6.488]], "Ge": [[10.053, 10.488, 5.694], [4.779, 4.788, 12.842], [5.566, 9.452, 6.117], [9.083, 13.194, 3.177], [12.574, 6.557, 2.092], [2.011, 3.148, 10.029], [6.17, 12.4, 11.866], [10.813, 5.462, 7.582], [8.761, 7.735, 4.919], [4.317, 3.979, 10.38], [11.161, 7.302, 10.873], [1.019, 2.239, 12.243], [5.245, 2.221, 13.249], [7.614, 9.829, 9.627], [0.568, 7.563, 9.074], [0.215, 11.061, 11.746], [0.919, 9.627, 1.631], [13.561, 4.391, 1.061], [3.278, 0.262, 10.62], [4.281, 6.95, 11.205], [9.69, 13.522, 8.401], [12.422, 3.845, 8.407], [8.454, 12.221, 6.75], [0.607, 3.043, 2.924], [0.397, 9.246, 4.905], [1.546, 8.947, 7.224], [7.928, 4.376, 0.702], [3.296, 6.387, 2.303], [4.38, 2.173, 6.164], [6.475, 0.987, 11.511], [2.227, 2.441, 7.615], [5.931, 2.256, 9.493], [12.321, 10.652, 2.724], [3.389, 11.565, 8.172], [5.134, 12.162, 4.762], [7.617, 6.692, 2.784], [0.612, 5.052, 9.121], [3.012, 0.933, 2.715], [12.463, 12.147, 0.64], [7.274, 13.5, 4.93], [9.058, 8.599, 7.975]], "Se": [[0.309, 0.704, 2.967], [9.501, 4.85, 5.717], [2.168, 10.673, 4.0], [3.864, 9.08, 8.022], [12.045, 2.854, 0.039], [4.75, 7.594, 3.996], [6.919, 8.412, 1.039], [13.179, 8.011, 0.146], [0.405, 0.784, 6.984], [4.027, 11.695, 10.96], [0.915, 6.984, 3.645], [1.947, 8.064, 11.104], [6.52, 11.188, 7.875], [7.109, 7.492, 6.859], [6.306, 1.003, 1.351], [0.798, 13.538, 10.924], [1.701, 4.683, 13.465], [12.481, 8.9, 9.781], [8.814, 12.014, 0.998], [1.05, 11.792, 0.315], [3.406, 0.13, 5.072], [11.704, 11.69, 12.287], [12.473, 5.441, 11.476], [4.647, 5.937, 9.066], [7.88, 10.123, 4.311], [6.149, 4.859, 2.225], [12.265, 7.091, 6.596], [5.38, 0.653, 7.888], [3.16, 0.964, 13.109], [4.856, 11.704, 2.279], [11.946, 2.222, 10.15], [3.095, 8.53, 0.787], [6.027, 8.859, 11.274], [8.108, 3.311, 8.86], [11.63, 12.23, 8.708], [2.832, 3.326, 3.585], [7.3, 5.195, 12.31], [0.969, 11.046, 8.239], [9.581, 5.74, 1.622], [9.434, 6.486, 9.333], [10.43, 1.107, 6.376], [8.827, 1.051, 12.198], [10.735, 8.868, 2.402], [10.103, 1.396, 2.362], [8.307, 11.672, 10.963], [7.154, 2.069, 4.797], [11.094, 12.285, 4.188], [1.76, 4.865, 6.88], [12.616, 3.723, 4.438], [9.867, 8.478, 12.443]]}}, "structure_relaxed_by_dft": {"cubic_cell_side_angstrom": 13.883, "positions_angstrom": {"Ga": [[0.49, 6.644, 12.448], [6.496, 12.454, 0.56], [9.596, 1.622, 9.926], [13.143, 0.243, 9.156], [12.559, 2.437, 6.532], [12.465, 0.687, 1.139], [8.547, 1.927, 0.577], [13.837, 5.597, 5.421], [3.923, 9.492, 2.842], [7.676, 7.535, 12.808], [8.898, 9.794, 2.136], [8.682, 2.826, 6.532]], "Ge": [[10.051, 10.422, 5.958], [4.754, 4.855, 12.995], [5.518, 9.565, 6.014], [9.271, 13.228, 3.157], [12.553, 6.621, 2.009], [2.094, 3.203, 9.986], [6.11, 12.42, 11.937], [10.851, 5.572, 7.621], [8.815, 7.79, 5.157], [4.421, 4.003, 10.455], [11.115, 7.378, 10.829], [1.063, 2.378, 12.242], [5.324, 2.239, 13.38], [6.58, 9.693, 9.749], [0.54, 7.605, 9.021], [0.161, 11.085, 11.775], [0.913, 9.611, 1.546], [13.656, 4.427, 1.021], [3.163, 0.288, 10.692], [4.159, 6.863, 11.358], [9.721, 13.63, 8.348], [12.466, 3.929, 8.417], [8.514, 12.303, 6.658], [0.669, 3.075, 2.89], [0.405, 9.329, 4.766], [1.562, 9.015, 7.151], [8.045, 4.304, 0.703], [3.268, 6.368, 2.267], [4.623, 2.27, 6.179], [6.491, 0.94, 11.607], [2.319, 2.469, 7.579], [6.027, 2.249, 9.58], [12.518, 10.826, 2.906], [3.385, 11.67, 8.245], [5.225, 12.214, 4.721], [7.842, 6.603, 2.91], [0.632, 5.099, 9.107], [3.209, 1.07, 2.716], [12.484, 12.13, 0.671], [7.398, 13.571, 4.804], [8.483, 9.032, 8.103]], "Se": [[0.463, 0.719, 2.84], [9.583, 4.895, 5.74], [2.288, 10.753, 4.104], [3.891, 9.209, 8.045], [12.25, 2.804, 13.849], [4.68, 7.537, 3.966], [7.171, 8.358, 1.221], [13.215, 8.097, 0.086], [0.41, 0.813, 7.049], [3.926, 11.766, 11.065], [0.868, 6.977, 3.61], [1.93, 8.099, 11.104], [6.556, 11.294, 7.66], [6.962, 7.532, 6.807], [6.412, 0.922, 1.408], [0.701, 13.634, 11.047], [1.748, 4.782, 13.41], [12.543, 8.962, 9.811], [8.962, 11.961, 1.031], [1.05, 11.782, 0.258], [3.587, 0.242, 5.055], [11.713, 11.634, 12.363], [12.409, 5.503, 11.508], [4.83, 6.021, 9.195], [7.98, 10.148, 4.381], [6.302, 4.807, 2.257], [12.368, 7.119, 6.581], [5.493, 0.689, 7.918], [3.152, 1.044, 13.158], [4.907, 11.702, 2.249], [11.976, 2.275, 10.145], [3.075, 8.574, 0.771], [5.683, 8.688, 12.042], [8.171, 3.361, 8.942], [11.648, 12.329, 8.716], [2.877, 3.454, 3.603], [7.368, 5.15, 12.398], [0.965, 11.121, 8.147], [9.756, 5.572, 1.699], [9.435, 6.693, 9.212], [10.456, 1.166, 6.379], [8.876, 0.871, 12.189], [10.993, 8.91, 2.771], [10.202, 1.395, 2.279], [7.971, 11.279, 11.043], [7.168, 2.106, 4.815], [11.262, 12.459, 4.228], [1.788, 4.904, 6.868], [12.687, 3.698, 4.407], [9.834, 8.503, 12.449]]}}, "run_times": ["melt and quench on a learned NEP in LAMMPS, and an anneal on PET-MAD-S 1.6, 6 runs (97 to 103 atoms): 1,045 to 1,122 s each on 4 vCPUs (AMD EPYC, Intel Xeon).", "r²SCAN+rVV10 relaxation in VASP, 6 runs (97 to 103 atoms): 272 to 1,297 s each on 16 vCPUs (AMD EPYC, Intel Xeon).", "r²SCAN response to a field in VASP, 3 runs (97 to 103 atoms): 1,000 to 2,904 s each on 16 vCPUs (AMD EPYC, Intel Xeon).", "r²SCAN+rVV10 force constants in VASP, 3 runs (97 to 103 atoms): 396 to 624 s each on 16 vCPUs (AMD EPYC).", "r²SCAN+rVV10 elastic constants in VASP, 6 runs (97 to 103 atoms): 692 to 1,267 s each on 16 vCPUs (AMD EPYC, Intel Xeon).", "HSE06 levels in VASP, 4 runs (97 to 103 atoms): 129 to 187 s each on 16 vCPUs (AMD EPYC, Intel Xeon).", "r²SCAN optical spectrum in VASP, 4 runs (97 to 103 atoms): 349 to 533 s each on 16 vCPUs (AMD EPYC, Intel Xeon).", "r²SCAN response to a field in VASP, with no result: 75 s on 16 vCPUs (AMD EPYC)."]}